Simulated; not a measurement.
{"formula": "Y3Ni8Pt", "space_group": "R3m", "property": "orbital make-up of the electronic states", "method": {"name": "r²SCAN, with Löwdin's projections of the states", "program": "our DFT code", "known_error": "In our tests on 61 crystals, our DFT code and VASP agreed within 0.05 eV on a centre and 1 point on a share nine times in ten, but another choice of orbitals often changes a share by 10 to 60% of itself, and typically moves a centre by 0.1 eV, or by 0.3 for an early metal's d and 0.7 for a metal's p."}, "notes": ["Our DFT code projects the states on free atoms' orbitals, made orthogonal by Löwdin's method, and our own script averages over energy, so counts and shares are approximate.", "A shell's centre is the mean energy of the middle 80% of its filled states, over all its element's atoms, and its marks are the means around their 10% and 90% points. Its count includes its share of the bonds, so a formally empty shell has one too.", "Energies are from the Fermi level, and states are counted down to −12 eV, or −17 for Y 4d. A shell may have gaps between its marks, so its centre is a mean and needn't be a level. Weight in a distant band can pull a mark far out, and the centre too.", "Densities of states are of both spins, and are converged to about 5%, except beside narrow peaks and in dips. Those at the Fermi level are averaged over about 0.1 eV, so beside a steep edge they take in its tail.", "The rest of the states lies in shells that aren't named, such as most elements' outer s, or in no orbital, as between the atoms. Most metals' empty p shells aren't projected on, so their neighbours' counts and shares take in part of that weight.", "The d shell of Y is wide enough to take in part of the neighbours' states, so its weight in the filled states and at the Fermi level can be too high.", "These states are calculated without spin–orbit coupling, which would split Pt 5d."], "caution": "The crystal's structure or ground state is in some doubt; see the notes after the results.", "structure": {"cell": {"a": 4.944, "c": 24.374}, "sites": [["Y", "3a", 0, 0, 0], ["Y", "3a", 0, 0, 0.1309], ["Y", "3a", 0, 0, 0.5189], ["Ni", "3a", 0, 0, 0.3198], ["Ni", "3a", 0, 0, 0.82], ["Ni", "9b", 0.1682, 0.8318, 0.4023], ["Ni", "9b", 0.1687, 0.8313, 0.9037], ["Pt", "3a", 0, 0, 0.6382]], "relaxed_in": "r²SCAN", "starting_structure": "a calculated one from the Alexandria database"}, "values": {"filled_shells": {"Y 4d": {"electrons_per_atom": 2.4, "centre_eV": -2.63, "lower_mark_eV": -4.8, "upper_mark_eV": -0.6}, "Ni 3d": {"electrons_per_atom": 8.8, "centre_eV": -1.77, "lower_mark_eV": -3.2, "upper_mark_eV": -0.6}, "Pt 5d": {"electrons_per_atom": 9.1, "centre_eV": -2.92, "lower_mark_eV": -4.4, "upper_mark_eV": -0.8}}, "states_at_the_fermi_level_per_eV_per_atom": 0.66, "mean_states_per_eV_per_atom_in_ranges_from_the_fermi_level": {"−1.5 to 0 eV": 1.91, "−0.3 to 0 eV": 0.98, "0 to 0.3 eV": 0.56, "0 to 1.5 eV": 0.54}, "shares_at_the_fermi_level_percent": {"Ni 3d": 66, "Y 4d": 14, "Pt 5d": 4, "the rest": 16}, "states_at_the_fermi_level_per_eV_per_atom_of_its_element": {"Y 4d": 0.37, "Ni 3d": 0.66, "Pt 5d": 0.31}}, "ground_state": {"method": "r²SCAN", "program": "our DFT code", "energy_above_hull_meV_per_atom": 93, "magnetic_order": "ferromagnetic"}, "notes_on_the_results": {"notes": ["Within 1.5 eV of the Fermi level the density of states, per eV and atom and averaged over about 0.1 eV, is highest (2.81) at −0.95 eV. Within 1.5 eV of the Fermi level it is lowest (0.47) at +0.40 eV.", "The remaining notes are on the crystal's structure and ground state.", "DFT often gives a metal weak moments that the real one lacks, so this one's may not be real."]}, "run_times": {"this_property": ["Our DFT code, r²SCAN single point with density of states (12 atoms, 9×9×9 k-mesh, 16×16×16 k-mesh for the density of states, spin-polarised): 6.2 min on 16 vCPUs (Intel Xeon)."]}}